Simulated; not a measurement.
{"formula": "CdSe", "space_group": "P6_3mc", "property": "the optical frequencies, with the atoms that move in each", "method": {"name": "lattice dynamics at Γ, starting from the crystal as relaxed in SCAN", "program": "VASP 6.6.1", "run_in": "SCAN", "as_run": ["VASP calculated the vibrations at Γ from displacements in SCAN, for the relaxed crystal."], "in_general": "The harmonic frequencies at the zone centre of the primitive cell are calculated in the ground state's own method and magnetic order, for a metal or an insulator. They leave out the longitudinal shift, anharmonicity and the rest of the zone, so they can't show that a crystal is stable. Against 15 or more crystals' measurements, r²SCAN's and HSE06's highest frequency was typically 2 or 3% off, more if soft. Our DFT code gives the force constants, or VASP the forces on displaced atoms, from which our own scripts take them. The scripts impose the crystal's symmetry and the acoustic sum rule, and find the modes."}, "notes": ["VASP calculated the vibrations at Γ from displacements in SCAN, for the relaxed crystal."], "values": {"lowest_optical_vibration_at_Γ_in_cm⁻¹": 34, "highest_vibration_at_Γ_without_the_longitudinal_shift_in_cm⁻¹": 189}, "structure": {"cell": {"a": 4.328, "c": 7.054}, "sites": [["Cd", "2b", "1/3", "2/3", 0], ["Se", "2b", "1/3", "2/3", 0.3762]], "relaxed_in": "SCAN", "starting_structure": "a measured one from the Crystallography Open Database"}, "notes_on_the_results": {"notes": ["Optical vibrations at Γ in cm⁻¹, each with the element that has the largest share of its kinetic energy: 34 (×2, 65% Cd), 122 (85% Cd), 166 (59% Se), 167 (×2, 59% Se), 170 (×2, 65% Se), 189 (85% Se). In a polar crystal these are the transverse frequencies.", "Each element's frequency in cm⁻¹, if one of its atoms moved in every primitive cell, all in step, with the other atoms held, as a root mean square over sites and directions: Cd 111 and Se 142. The root mean square of all the frequencies at Γ, with the three acoustic ones as zero, is 127 cm⁻¹."]}, "run_times": {"this_calculation": ["VASP, SCAN forces in one displaced cell for Γ phonons, 8 runs (4 atoms): from 72 s (245 k-points) to 3.1 min (1,008 k-points) on 16 vCPUs, summing to 16 min."]}}